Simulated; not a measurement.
{"formula": "Cs2MgBe2S4", "space_group": "C2/m", "property": "refractive index and optical absorption", "method": {"name": "r²SCAN by independent particles, moved to HSE06's gap, without excitons, local fields, phonons or spin–orbit coupling", "program": "dft", "known_error": "In our tests on 54 crystals with direct gaps over 1.2 eV, it missed the refractive index measured below the gap by 3% on average, while Abbe numbers were about a quarter too high, and absorption near the edge was often only half the measured."}, "notes": ["The onsets share the error of HSE06's gap. In our tests on 150 semiconductors to which it gave 1 to 4 eV, HSE06 missed the measured gap by 0.3 eV on average, and was up to about 1 eV too narrow in ionic ones.", "Coordinates of k are in the reciprocal axes of the conventional cell.", "The remaining notes are on the crystal's structure and ground state.", "The gap in r²SCAN is typically 20 to 30% too narrow, by our tests."], "values": {"refractive_index_at_long_wavelengths": 2.08, "electronic_permittivity": 4.33, "refractive_index_at_589_nm": 2.14, "refractive_index_at_589_nm_by_polarisation": {"nearly perpendicular to the ab plane": 2.13, "along b": 2.14, "at 7° from a": 2.15}, "birefringence_at_long_wavelengths": 0.022, "birefringence_at_589_nm": 0.022, "abbe_number": 25, "onset_of_direct_absorption_at_1_per_μm_eV": 4.38, "onset_above_band_gap_eV": 0.58, "onset_of_direct_absorption_at_10_per_μm_eV": 4.84, "direct_absorption_at_589_nm_per_μm": 0, "efficiency_of_an_ideal_solar_cell_0.5_μm_thick_by_direct_absorption_percent": 0.0}, "structure": {"cell": {"a": 14.511, "b": 3.722, "c": 7.88, "beta": 107.51}, "sites": [["Cs", "4i", 0.132, 0, 0.5324], ["Mg", "2a", 0, 0, 0], ["Be", "4i", 0.3252, 0, 0.0253], ["S", "4i", 0.204, 0, 0.1351], ["S", "4i", 0.465, 0, 0.1963]], "relaxed_in": "r²SCAN", "starting_structure": "a calculated one from the Alexandria database"}, "ground_state": {"method": "r²SCAN", "program": "dft", "energy_above_hull_meV_per_atom": 43, "magnetic_order": "none"}, "notes_on_the_results": {"notes": ["Every transition is moved up by 0.50 eV, which makes the least direct gap 3.81 eV, as in HSE06. That is also its band gap, to within 0.02 eV.", "The transition across r²SCAN's least direct gap, at the zone-boundary point k = (0, 0, 0.5), is forbidden or nearly so: its Kane energy 2|p|²/m is under 0.01 eV. The first transition at that point whose mean Kane energy is 1 eV or more lies 1.95 eV higher.", "Direct absorption that is under 1 per μm, but can still matter in a thick piece, begins at the least direct gap of 3.81 eV.", "Some polarisation reaches 1 per μm at 4.11 eV, and at 4.65 eV all of them do, a spread of 0.54 eV. The first polarisation lies along b and the last nearly perpendicular to the bc plane, 90° apart. In between, the strongest absorption falls back to 1.2 per μm, at 4.35 eV.", "Up to 11 eV, the mean ε₂, smoothed by 0.1 eV, has a peak of 8.9 at 7.4 eV."]}, "run_times": {"this_property": ["HSE06 single point with band energies (9 atoms, 36 k-points, bands at 3 k-points): 11 s on 16 vCPUs (Intel Xeon).", "r²SCAN single point with independent-particle optics (9 atoms, 96 k-points, 67 bands, k·p interpolation between the k-points): 32 s on 4 vCPUs (Intel Xeon).", "r²SCAN single point with independent-particle optics (9 atoms, 96 k-points, 1 k-point for the optics, 18 empty bands): 15 s on 4 vCPUs (Intel Xeon).", "Together these used 6.1 vCPU-minutes."]}}